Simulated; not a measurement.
{"formula": "ZnCo4S8", "space_group": "F-43m", "property": "optical response and colour of a metal", "method": {"name": "r²SCAN", "program": "dft", "known_error": "In our tests on 21 metals, its reflectance near 633 nm missed the measured one by 4 percentage points in the median, but by 19 to 28 in copper, TiN and AuAl₂, and in an earlier test by 38 in VN."}, "notes": ["The spectrum is that of independent particles, without local fields or spin–orbit coupling. The free electrons' damping isn't calculated, but taken as 0.1 eV. The transitions between bands are smeared by 0.1 eV, and their lifetimes, which would smooth peaks and dips, are left out.", "A reflectance is a flat surface's at normal incidence, and the colour is that of its mirror reflection in daylight. They and ε are means over polarisations. The film is free-standing and has that mean ε, and the sunlight is AM1.5G. The sphere is far smaller than the wavelength, and a value for a range is a mean over photon energy.", "The lowest plasmon is taken as the first energy at which ε₁ rises through zero with an ε₂ under 2, or under 5 if that zero is sharp. The strongest peak of energy loss can lie far higher. Over 8 eV ε₁ often grazes zero, so the plasmon can be many eV wide, and another zero could have counted. Its energy hasn't been tested against measurement."], "values": {"unscreened_plasma_energy_of_free_electrons_eV": 2.02, "lowest_plasmon_eV": 21.57, "interband_onset_eV": null, "reflectance_percent": {"450 nm": 43, "550 nm": 41, "633 nm": 38, "650 nm": 38}, "permittivity_at_633_nm": {"ε1": 7.3, "ε2": 11}, "interband_ε2": {"0.5 eV": 45, "0.75 eV": 11, "1 eV": 9.7, "1.25 eV": 7.7, "1.5 eV": 10, "2 eV": 10, "3 eV": 8.6, "5 eV": 5.2}, "colour_CIELAB": {"L*": 69, "a*": -2, "b*": -1, "C*": 3}, "sunlight_absorbed_by_an_opaque_piece_percent": 60, "daylight_through_a_10_nm_film_percent": 35, "absorption_of_a_small_sphere_in_water_um2_per_um3": {"400 to 700 nm": 16, "700 to 1350 nm": 6.5}, "mean_interband_ε2_from_800_to_2500_nm": 13}, "structure": {"cell": {"a": 9.476}, "sites": [["Zn", "4a", 0, 0, 0], ["Co", "16e", 0.3776, 0.3776, 0.3776], ["S", "16e", 0.1389, 0.1389, 0.1389], ["S", "16e", 0.6122, 0.6122, 0.6122]], "relaxed_in": "r²SCAN", "starting_structure": "a calculated one from the Alexandria database"}, "ground_state": {"method": "r²SCAN", "program": "dft", "energy_above_hull_meV_per_atom": 81, "magnetic_order": "none"}, "notes_on_the_results": {"notes": ["The mean ε₁ first rises through zero at 0.34 eV, but with an ε₂ of 45 that is too damped to count as a plasmon. The lowest zero that is sharp, or has little loss, is the plasmon at 21.57 eV.", "Up to 8 eV, the mean ε₂ of the transitions between bands has local peaks of 13 at 2.3 eV and 5.7 at 5.9 eV. It is already over 1 at 0.3 eV, the lowest energy that is looked at, so no onset is given. A clear window, in which it stays under 1 just above the plasmon, is looked for only where the plasmon lies under 5 eV.", "Between 0.5 and 5 eV, a small sphere of it in water absorbs with its most prominent peak at 4.96 eV, where its cross-section for each volume is 51 μm² per μm³ and ε is 1.7 + 5.4i. The sphere's plasmon needs ε₁ near −3.5 and a small ε₂."]}, "run_times": {"this_property": ["r²SCAN single point with independent-particle optics (13 atoms, 7×7×7 k-mesh, 149 bands, k·p interpolation between the k-points): 85 s on 4 vCPUs (Intel Xeon)."]}}